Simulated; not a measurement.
{"formula": "Sr2AuN", "space_group": "R3m", "property": "effective masses", "method": {"name": "r²SCAN without spin–orbit coupling or phonons, as the bare bands' conductivity masses, averaged over each edge's carriers at 300 K", "program": "The DFT code and BoltzTraP2 26.3.1", "known_error": "We have no test on bands as narrow as its holes', whose masses depend strongly on the functional, and whose real carriers often hop as small polarons, while in our tests the electrons' masses of 12 semiconductors were 8% off HSE06's."}, "notes": ["A carrier's mass is the harmonic mean over directions.", "The distance to the next band is the least at one k-point, among the states within 0.1 eV of the edge.", "Spin–orbit coupling on its heavy atoms can change the masses markedly.", "Coordinates of k are in the reciprocal axes of the conventional cell."], "caution": "The crystal's structure or ground state is in some doubt; see the notes after the results.", "values": {"electron_mass_mₑ": 0.27, "electron_masses_by_direction_mₑ": {"in the ab plane": 0.2, "along c": 0.77}, "electron_density_of_states_mass_mₑ": 0.72, "effective_density_of_conduction_states_at_300_K_per_cm3": 1.5e+19, "conduction_bottom_at": "zone-boundary point k = (0, 0.5, 1)", "distance_to_the_next_conduction_band_eV": 1.87, "hole_mass_mₑ": 8.4, "hole_masses_by_direction_mₑ": {"in the ab plane": 8.0, "along c": 9.3}, "hole_density_of_states_mass_mₑ": 19, "effective_density_of_valence_states_at_300_K_per_cm3": 2e+21, "valence_top_at": "near k = (0.4, 0.2, 0.51)", "distance_to_the_next_valence_band_eV": 0.0}, "structure": {"cell": {"a": 3.865, "c": 22.417}, "sites": [["Sr", "3a", 0, 0, 0], ["Sr", "3a", 0, 0, 0.212], ["Au", "3a", 0, 0, 0.439], ["N", "3a", 0, 0, 0.6055]], "relaxed_in": "r²SCAN", "starting_structure": "a calculated one from the Alexandria database"}, "ground_state": {"method": "r²SCAN", "program": "dft", "energy_above_hull_meV_per_atom": 15, "magnetic_order": "none"}, "notes_on_the_results": {"notes": ["The remaining notes are on the crystal's structure and ground state.", "Another structure of this formula, a measured one (COD 1510242) in space group Cmcm, lies 12 meV per atom below the crystal.", "At its size, the gap in r²SCAN is typically 20 to 40% too narrow, by our tests, and can be under half the real one."]}, "run_times": {"this_property": ["r²SCAN single point with band energies, 7 runs (4 atoms, 256 k-points): from 6 s (bands at 1 k-point) to 17 s (bands at 320 k-points) on 4 vCPUs (AMD EPYC), summing to 85 s.", "BoltzTraP2, band interpolation and Boltzmann transport (4 atoms, 4 bands, 749 irreducible k-points): 48 s on 4 vCPUs (AMD EPYC).", "Together these used 8.9 vCPU-minutes."]}}